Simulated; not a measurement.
{"formula": "ZnCr2S4", "space_group": "Fd-3m", "property": "relaxed structure and ground state", "method": {"name": "PBE+U (U = 2.8 eV on Cr)", "program": "dft", "in_general": "The crystal is relaxed with density functional theory in a plane-wave PAW code, using PBE+U, with spin. That is PBE, a GGA functional, with Dudarev's U of 2.4 eV on V, 2.8 eV on Cr, 3.9 eV on Mn, 3.5 eV on Fe, 3.32 eV on Co, 6.2 eV on Ni, 4.38 eV on Mo and 6.2 eV on W. DFT starts from a learned potential's guess (PET-MAD or PET-OMat) where that lies near the starting structure, and from the starting structure too where the guess goes far. A few collinear magnetic orders are tried wherever a moment survives, and the relaxation keeps the starting symmetry unless such an order, or an order of the orbitals, lowers it. All this is at 0 K, for perfectly ordered crystals, without zero-point energy, spin–orbit coupling or long-range dispersion forces. Each U acts on the metal's d orbitals, made orthogonal to its neighbours' orbitals. The values are those that Wang et al. use (2021, Sci. Rep. 11, 15496), but we refitted V's, Cr's and Fe's to measured enthalpies, since theirs act on other orbitals and are too strong on these. With a U the d electrons can settle in several states, so the DFT code searches for the lowest within the cell. Where its orbitals have less symmetry than the crystal, the atoms are free to follow.", "caveats": ["The U was chosen for oxides and halides. In our tests with r²SCAN and its own U on 17 magnetic insulators of Cr to Ni with S, Se or Te, the gaps missed the measured ones by 0.6 eV on average with that U, and by 0.7 without. Those of Cr and Mn stayed too narrow, and those of FePS₃, La₂Co₂O₃Se₂ and NiS₂ became about 1 eV too wide. It also gave gaps of about 1.5 eV to NiS, which is probably a metal (Panda et al., arXiv:1311.7443), and to FeS as it relaxed from NiS's structure, though its real form has 0.04 (quoted by Ricci and Bousquet, arXiv:1511.01327).", "The reference energies of O₂, F₂, Cl₂ and each metal with a U, and most values of U, were fitted to measured formation enthalpies, which may have included this crystal's."]}, "notes": ["The U was chosen for oxides and halides. In our tests with r²SCAN and its own U on 17 magnetic insulators of Cr to Ni with S, Se or Te, the gaps missed the measured ones by 0.6 eV on average with that U, and by 0.7 without. Those of Cr and Mn stayed too narrow, and those of FePS₃, La₂Co₂O₃Se₂ and NiS₂ became about 1 eV too wide. It also gave gaps of about 1.5 eV to NiS, which is probably a metal (Panda et al., arXiv:1311.7443), and to FeS as it relaxed from NiS's structure, though its real form has 0.04 (quoted by Ricci and Bousquet, arXiv:1511.01327)."], "caution": "Some of these results are doubtful; see the notes after them.", "structure": {"origin_choice": 2, "cell": {"a": 10.108}, "sites": [["Zn", "8a", 0.125, 0.125, 0.125], ["Cr", "16d", 0.5, 0.5, 0.5], ["S", "32e", 0.2598, 0.2598, 0.2598]], "relaxed_in": "PBE+U (U = 2.8 eV on Cr)", "starting_structure": "a measured one from the Crystallography Open Database", "before_relaxation": {"space_group": "Fd-3m", "origin_choice": 2, "cell": {"a": 9.974}, "sites": [["Zn", "8a", 0.125, 0.125, 0.125], ["Cr", "16d", 0.5, 0.5, 0.5], ["S", "32e", 0.2596, 0.2596, 0.2596]]}}, "values": {"volume_Å3_per_atom": 18.44, "density_g_per_cm3": 3.83, "formation_energy_eV_per_atom": -0.821, "band_gap_eV": 1.07, "least_direct_gap_eV": 1.36, "magnetic_order": "ferromagnetic", "net_spin_moment_μB_per_formula_unit": 6.0, "largest_atomic_spin_moment_μB": 2.91}, "measured": ["Measured at an unlisted temperature: a = 9.974 Å (Wittlinger et al., Physics and Chemistry of Minerals, 1997; COD 9006521). The relaxed volume is 4.1% larger. In the measured cell, the relaxed fractional coordinates put every atom within 0.01 Å of its measured place."], "notes_on_the_results": {"notes": ["Relaxed ZnCr₂S₄: space group Fd-3m, 14 atoms in the primitive cell, 18.44 Å³ per atom, 3.83 g/cm³", "Neighbours: Zn has 4 S at 2.36 Å [ZnS₄ tetrahedron]. Cr has 6 S at 2.43 Å [CrS₆ octahedron, angles 85 to 95°]. S has 1 Zn at 2.36 Å and 3 Cr at 2.43 Å. The shortest Cr–Cr distance is 3.57 Å.", "Formation energy: −0.821 eV per atom, from hcp Zn (space group P6_3/mmc), Cr's fitted energy and orthorhombic S₈ (space group Fddd).", "Magnetism: ferromagnetic, with a net moment of 6.00 μB per formula unit (μ₀M = 0.542 T). The moments within atomic spheres, whose radii are about 0.4 of each atom's shortest bond and so grow with it, are Cr 2.91, S −0.12 μB.", "This is the lowest state found from six collinear starts. On the structure relaxed from parallel spins, rougher runs with fewer k-points give the states these energies in meV per Cr, by the share of Cr–Cr pairs that are opposed: parallel, 0; 1/4 at 3.57 Å and half at 6.19 Å, +9.5; 1/3 at 3.57 Å and 2/3 at 6.19 Å, +11.6; 2/3 at 3.57 Å and 1/3 at 6.19 Å, +30. With each relaxed and with the full k-points, the best other state lies 8.7 meV per Cr higher. The list leaves out further states, from +39 up.", "Occupations of the d shells' natural orbitals, out of 1 for each spin, with U = 2.8 eV on Cr: Cr, majority 0.99 × 2, 0.98, 0.50 × 2 and minority 0.26 × 2, 0.06 × 3.", "Band gap (PBE+U): 1.07 eV, indirect, from Γ to a point near k = (0.89, 0, 0). Both edges belong to the majority spin. The least direct gap within one spin is 1.36 eV, at Γ. Here k is in the reciprocal axes of the conventional cell.", "The formation energy rests on energies that were fitted to oxides and halides. In our tests in r²SCAN+U such fitted energies missed the enthalpies of 11 chalcogenides and nitrides of Ti, Cr, Mn, Ce and uranium by 0.05 eV per atom on average, though none was a chalcogenide of Cr or Ce. Several other such compounds missed by 0.25 to 0.8, and crystals like those get no formation energy here."], "on_the_method": {"caveats": ["The formation energy rests on energies that were fitted to oxides and halides. In our tests in r²SCAN+U such fitted energies missed the enthalpies of 11 chalcogenides and nitrides of Ti, Cr, Mn, Ce and uranium by 0.05 eV per atom on average, though none was a chalcogenide of Cr or Ce."]}}, "run_times": {"this_calculation": ["PBE+U single point, 8 runs (spin-polarised): from 5 s (14 atoms, 3×3×3 k-mesh, light settings) to 17 s (28 atoms, 16 k-points, light settings) on 4 vCPUs (AMD EPYC), summing to 72 s.", "PBE+U single point (28 atoms, 108 k-points, spin-polarised): 12 s on 16 vCPUs (AMD EPYC).", "PBE+U relaxation (14 atoms, 4×4×4 k-mesh, spin-polarised, 5 steps): 10 s on 4 vCPUs (AMD EPYC).", "PBE+U relaxation (28 atoms, 25 k-points, spin-polarised, 4 steps): 12 s on 16 vCPUs (Intel Xeon).", "PBE+U single point (14 atoms, 3×3×3 k-mesh, light settings): 2 s on 4 vCPUs (AMD EPYC).", "PBE+U single point with band energies, 3 runs (14 atoms, 6×6×6 k-mesh, spin-polarised): from 10 s (bands at 11 k-points) to 12 s (bands at 20 k-points) on 4 vCPUs (AMD EPYC), summing to 32 s.", "Together these used 14 vCPU-minutes."]}}